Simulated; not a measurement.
{"series": "The residual resistivity of amorphous Ru–W–C with about 25 at.% C", "what_changes": "the share of W, in place of Ru", "about": "These values are gathered from the members' own records, and the series may have further members that aren't given here. A pair of members is compared in the methods that have both. The methods disagree on it if two put it in opposite orders, each by more than any stated margin, and it's otherwise too close to tell if one is within that margin. Signs are counted likewise. A percentage is null where the mean size is within the margin. Agreement between methods doesn't show that they're right.", "quantities": [{"quantity": "the residual resistivity, in µΩ·cm", "methods_and_checks": ["The Kubo–Greenwood formula on plane-wave DFT in VASP, with our own extrapolation from an added scattering rate η to none, in three glasses of about 140 atoms that a learned potential quenched, with their atoms at rest after relaxations by a learned potential and then PBEsol. The cells' scatter leaves a value unsure by several per cent or more, in all the methods alike, so close members' order is unsure. We haven't tested the size of the glass's cell, or the speed of its quench. This method missed its lab check on glasses. r²SCAN (or PBEsol, for one with moments) was off by a factor of 1.5 on average, where our limit for passing is 1.35, against the measured resistivities of 14 amorphous alloys of transition metals with Si, Al or N. It was too low for 12 of them, and sevenfold too low for the richest in Si. It also put two of Ti with Si in the wrong order, among three pairs that differ only in composition. All were of two elements, only one had N, and none had Cu, Ru, Rh, Ir, B, C, O or two transition metals."], "members": [{"member": "15.0 at.% W", "note": "Up to 4 of a cell's light atoms ended within 1.6 Å of another, and so are bonded to each other.", "r²SCAN": 136.0, "PBEsol": 132.0, "LDA": 130.0}, {"member": "30.0 at.% W", "note": "Up to 2 of a cell's light atoms ended within 1.6 Å of another, and so are bonded to each other.", "r²SCAN": 146.0, "PBEsol": 140.0, "LDA": 139.0}, {"member": "45.0 at.% W", "r²SCAN": 158.0, "PBEsol": 151.0, "LDA": 149.0}], "agreement": {"margin": 10.0, "all methods": {"on_each_member's_sign": {"agree": 3, "disagree": 0}, "on_each_pair's_order": {"agree": 1, "disagree": 0, "too_close_to_tell": 2}}, "PBEsol against r²SCAN": {"on_each_member's_sign": {"agree": 3, "disagree": 0}, "on_each_pair's_order": {"agree": 2, "disagree": 0, "too_close_to_tell": 1}, "mean_difference": -5.67, "mean_absolute_difference_as_percent_of_the_mean_size": 3.9, "mean_absolute_difference_in_changes_between_members_as_percent_of_their_mean_size": 13.6}, "LDA against r²SCAN": {"on_each_member's_sign": {"agree": 3, "disagree": 0}, "on_each_pair's_order": {"agree": 1, "disagree": 0, "too_close_to_tell": 2}, "mean_difference": -7.33, "mean_absolute_difference_as_percent_of_the_mean_size": 5.0, "mean_absolute_difference_in_changes_between_members_as_percent_of_their_mean_size": 13.6}}}]}